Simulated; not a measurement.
{"formula": "Sr", "space_group": "Fm-3m", "property": "sound speeds, the Debye temperature, and rough estimates of the thermal conductivity", "method": {"name": "Christoffel's equation for sound, starting from the crystal as relaxed in optB86b-vdW", "program": "VASP 6.6.1", "run_in": "optB86b-vdW", "by_quantity": ["Debye temperature, longitudinal speed of sound, transverse speed of sound: optB86b-vdW, from the elastic constants"], "in_general": "The elastic constants, from strained cells in the ground state's own method, give the speeds and the Debye temperature. Cahill's model gives the conductivity of a glass, and Slack's formula a rough one for the crystal, with no scattering calculated and the anharmonicity guessed from Poisson's ratio. In our test on 51 measured crystals, with r²SCAN's elastic constants, Slack's was typically off by a factor of 2.6, either way. The ground state's own program gives the stresses. Our own scripts fit the elastic constants to them, and apply the published formulas."}, "values": {"longitudinal_sound_speed_of_a_polycrystal_in_km/s": 2.82, "shear_sound_speed_of_a_polycrystal_in_km/s": 1.61, "Debye_mean_of_the_sound_speeds_in_km/s": 1.64, "highest_sound_speed_in_any_direction_in_km/s": 3.45, "lowest_sound_speed_in_any_direction_in_km/s": 0.86, "acoustic_impedance_of_a_polycrystal_in_MRayl": 7.9, "Debye_temperature_from_the_elastic_constants_in_K": 131, "least_lattice_thermal_conductivity_at_300_K_by_Cahill's_model_in_W/(m_K)": 0.24, "lattice_thermal_conductivity_at_300_K_by_Slack's_formula_in_W/(m_K)": null}, "structure": {"cell": {"a": 5.93}, "sites": [["Sr", "4a", 0, 0, 0]], "relaxed_in": "optB86b-vdW", "starting_structure": "a measured one from the Crystallography Open Database"}, "notes_on_the_results": {"notes": ["Sound, from the elastic constants by VASP's optB86b-vdW: in a polycrystal 2.82 km/s lengthwise and 1.61 in shear, from a bulk modulus of 12.6 GPa, a shear modulus of 7.2 GPa and a density of 2.79 g/cm³. Its acoustic impedance is 7.9 MRayl.", "The three waves' speeds in km/s are 2.36, 2.36 and 2.35 along a. Over all directions they range from 0.86 to 3.45.", "Debye temperature: 131 K, from a mean speed of 1.64 km/s, which is over the single crystal's directions and weights the slowest waves most.", "Cahill's model gives 0.24 W/(m K) at 300 K for the conductivity that its lattice would have as a glass, which is roughly the least that it could have.", "In optB86b-vdW it is a metal, whose electrons carry and scatter heat, so Slack's estimate is left out."]}, "run_times": {"this_calculation": ["The learned potential PET-OMat, finite-difference Hessian to precondition DFT's relaxation, 2 runs (1 atom): 1 s each on 4 vCPUs (Intel Xeon).", "VASP, optB86b-vdW relaxation in a fixed cell for the elastic constants, 2 runs (1 atom, 20×20×20 k-mesh, 1 step): 67 to 72 s each on 16 vCPUs (Intel Xeon).", "Together these used 37 vCPU-minutes."]}}